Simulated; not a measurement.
{"formula": "Zr5CN4", "space_group": "R-3m", "property": "surface energy and work function", "of": {"face": "(1 0 -1 1)", "terminations": ["N, with Zr at 0.85 Å and N at 1.70 Å beneath it as cut", "Zr, with N at 0.28 Å, C at 0.85 Å, Zr at 1.13 Å and Zr at 1.69 Å beneath it as cut"]}, "method": {"name": "r²SCAN on a slab", "program": "dft", "known_error": "In our r²SCAN tests, work functions were 0.2 eV too low on average and up to 0.7 (37 faces of 16 crystals), and five elements' mean surface energies within 21% of measurement; compounds' are untested."}, "notes": ["The surface stress is rough: in our test on one face of a metal, it went from 0.8 to 1.9 N/m with the mesh and the thickness.", "The cut isn't flat, but goes round some atoms.", "The cut breaks 39.1 Zr–Zr (3.23 to 3.29 Å), 25.3 Zr–N (2.29 to 2.35 Å) and 4.6 Zr–C (2.30 Å) bonds per nm², for the two new faces together.", "The slab's two sides differ, so its energy and stress are their means, and any pair of numbers is in the order of the terminations.", "The slab is bare and stoichiometric. A learned potential (PET-OMat) chose its cut and starting positions, from which r²SCAN relaxed it, with its middle held. A reconstruction may have been missed, and no other thickness was tried.", "The remaining notes are on the crystal's structure and ground state.", "Another structure of this formula, one from Alexandria in space group I4/m, lies 13 meV per atom below the crystal."], "structure": {"cell": {"a": 3.266, "c": 39.857}, "sites": [["Zr", "3a", 0, 0, 0], ["Zr", "6c", 0, 0, 0.1998], ["Zr", "6c", 0, 0, 0.3992], ["C", "3b", 0, 0, 0.5], ["N", "6c", 0, 0, 0.0984], ["N", "6c", 0, 0, 0.2999]], "relaxed_in": "r²SCAN", "starting_structure": "a calculated one, made by putting other elements into a structure from the Materials Project or the Crystallography Open Database and relaxing it with the learned potential PET-OMat", "slab": {"atoms": 40, "thickness_A": 11.3, "surface_cell": {"a": 3.27, "b": 13.42, "gamma": 97.0}}}, "values": {"mean_surface_energy_J_per_m2": 2.54, "work_function_eV": [3.67, 3.51], "mean_tensile_surface_stress_averaged_over_directions_N_per_m": 0.4, "outer_atoms_move_out_from_slab_middle_A": [{"N": -0.35}, {"Zr": -0.19}]}, "ground_state": {"method": "r²SCAN", "program": "dft", "energy_above_hull_meV_per_atom": 16, "magnetic_order": "none"}, "notes_on_the_results": {"notes": ["Another cut of this face gives 2.6 J/m²."]}, "run_times": {"this_property": ["The learned potential PET-OMat, first guess at the structure, which DFT may not use (10 atoms): 8 s on 4 vCPUs (AMD EPYC).", "The learned potential PET-OMat, screening and relaxations of candidate slabs, 3 runs (at most 112 atoms): from 23 s (1 face) to 3.0 min (14 faces) on 16 vCPUs, summing to 4.2 min.", "r²SCAN relaxation in a fixed cell (50 atoms, 36 k-points, cell with vacuum, 6 steps): 4 s on one H100 GPU.", "r²SCAN single point (50 atoms, 68 k-points, cell with vacuum): 68 s on 16 vCPUs (Intel Xeon).", "r²SCAN single point (10 atoms, 1,972 k-points): 4 s on one H100 GPU.", "r²SCAN relaxation in a fixed cell, 4 runs (cell with vacuum): from 11 s (10 atoms, 144 k-points, 5 steps) to 2.4 min (80 atoms, 24 k-points, 7 steps) on 16 vCPUs (AMD EPYC), summing to 4.1 min.", "r²SCAN single point (10 atoms, 289 k-points, cell with vacuum): 17 s on 4 vCPUs (AMD EPYC).", "r²SCAN single point, 7 runs: from 13 s (20 atoms, 170 k-points, cell with vacuum) to 2.0 min (80 atoms, 51 k-points, cell with vacuum) on 16 vCPUs (AMD EPYC), summing to 6.4 min.", "Together these used 4.3 vCPU-hours and 9 s of an H100.", "These runs were for 5 cuts of its faces together."]}}